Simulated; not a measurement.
{"formula": "TaON", "space_group": "P2_1/c", "property": "point defect", "of": {"defect": "interstitial Ta"}, "method": {"name": "HSE06 supercell at one k-point, with the atoms relaxed from where r²SCAN left them after a search in PBEsol, and corrected for its size, with r²SCAN's changes of energy in a larger supercell of 192 atoms", "program": "VASP 6.6.1, with our DFT code for the band gap and the permittivities, and pydefect 0.10.1 for the correction", "known_error": "This sort of defect wasn't checked systematically, but donors' levels deeper than 0.1 eV were 0.3 eV from measured ones on average, and anion vacancies' 0.5 eV; those tests had no larger supercell and no relaxation in the hybrid."}, "notes": ["Charges from +5 to +1 were calculated, in a supercell of 96 atoms whose images lie 10.4 Å apart. There, at one mean-value k-point, away from Γ, VASP relaxed 21 defect structures with PBEsol, and then, with r²SCAN, the best at each charge that the defect held. A relaxation stops, often at its first step in the second functional, once it is predicted to gain under 4 meV more in the first or 8 meV in the second, and that gain is counted. One that runs out of steps may have up to 50 meV left. The size correction (after Kumagai and Oba) uses a static permittivity of 19 to 33 by axis.", "Each charge's spin was chosen at a k-point that splits degenerate levels, and in PBEsol unless another came close there, so a higher one may be the true one. Only its likeliest places were calculated, so a lower one may have been missed. Only the nearest neighbours are listed, so longer bonds may be left out.", "The remaining notes are on the crystal's structure and ground state.", "The gap in r²SCAN is typically 20 to 30% too narrow, by our tests."], "caution": "Some of these results are doubtful; see the notes after them.", "values": {"host_band_gap_eV": 3.15, "stable_charges": [5, 4, 3, 2, 1, 0], "further_charges_may_be_stable": true, "transition_levels": [{"charges": "+5/+4", "above_valence_band_eV": 1.16, "below_conduction_band_eV": 1.99}, {"charges": "+4/+3", "above_valence_band_eV": 1.54, "below_conduction_band_eV": 1.61}, {"charges": "+3/+2", "above_valence_band_eV": 2.16, "below_conduction_band_eV": 0.99}, {"charges": "+2/+1", "above_valence_band_eV": 2.26, "below_conduction_band_eV": 0.89}, {"charges": "+1/0", "above_valence_band_eV": null, "below_conduction_band_eV": null}], "capture_of_a_carrier": {"charge_before": 4, "captures": "electron", "zero_phonon_line_eV": 1.61, "relaxation_energy_eV": 0.46, "mean_phonon_energy_meV": 71, "huang_rhys_factor": 6.5, "classical_barrier_to_nonradiative_capture_eV": 0.73, "emission_peak_if_radiative_eV": 1.15, "emission_width_at_300_K_eV": 0.45}}, "structure": {"cell": {"a": 4.972, "b": 5.035, "c": 5.186, "beta": 99.64}, "sites": [["Ta", "4e", 0.207, 0.0453, 0.2839], ["O", "4e", 0.4378, 0.1742, 0.653], ["N", "4e", 0.0557, 0.744, 0.5211]], "relaxed_in": "r²SCAN", "starting_structure": "a measured one from the Crystallography Open Database"}, "ground_state": {"method": "r²SCAN", "program": "our DFT code", "energy_above_hull_meV_per_atom": 0, "magnetic_order": "none"}, "notes_on_the_results": {"notes": ["VASP then relaxed the perfect cell and five of the defect's structures in HSE06, on the same lattice. The perfect cell's atoms moved by up to 0.01 Å, which gained 0.03 eV, and the defect's structures were given the same moves beforehand. The valence-band top is the perfect cell's highest level, moved by r²SCAN's step from its k-point to the true top. The gap of 3.15 eV is HSE06's by our DFT code on r²SCAN's structure, plus the 0.03 eV by which relaxing widened it at the cell's k-point. These values leave out spin–orbit coupling, which hardly changes the ground state's gap.", "With r²SCAN, VASP also relaxed the states that are stable or nearly so in a larger supercell, of 192 atoms whose images lie 13.1 Å apart, and corrected them likewise. That changed their energies by +0.29 eV at +5, +0.15 eV at +4, +0.09 eV at +3, +0.04 eV at +2 and +0.03 eV at +1. HSE06 wasn't run in that cell, and its energies at those charges are given the same changes. A still larger cell might move a level by up to as much again, either way.", "As the Fermi level rises through the gap, the defect's charge goes from +5 to +4, then +3, then +2, then +1, then 0. (+5/+4) lies 1.16 eV above the valence-band top and 1.99 eV below the conduction-band bottom. (+4/+3) lies 1.54 eV above the valence-band top and 1.61 eV below the conduction-band bottom. (+3/+2) lies 2.16 eV above the valence-band top and 0.99 eV below the conduction-band bottom. (+2/+1) lies 2.26 eV above the valence-band top and 0.89 eV below the conduction-band bottom. (+1/0) isn't settled: at a charge of 0, its electron might trap itself in so polar a crystal, and no distortion that would trap it was calculated. It isn't known whether the defect can turn negative.", "Counting from the valence-band top, the study from r²SCAN's energies, in HSE06's gap of 3.12 eV on r²SCAN's structure, has (+5/+4) at 1.21 eV; (+4/+3) at 1.56 eV; (+3/+2) at 2.12 eV; (+2/+1) at 2.23 eV; (+1/0) not settled.", "At a charge of +3, it has 4 O at 1.99 to 2.10 Å and 3 N at 2.01 to 2.38 Å. At a charge of +2, with one unpaired electron and 61% of the atoms' spin on two Ta, it has 4 O at 2.04 to 2.16 Å and 3 N at 2.04 to 2.32 Å. At a charge of +4, with one unpaired electron and 70% of the atoms' spin on two Ta, it has 4 O at 1.96 to 2.07 Å and 3 N at 1.99 to 2.41 Å. At a charge of +1, it has 3 N at 2.04 to 2.27 Å and 4 O at 2.05 to 2.24 Å. At a charge of +5, it has 4 O at 1.92 to 2.03 Å and 1 N at 1.95 Å.", "The defect's own relaxation in HSE06 gained 0.02 eV at +5, 0.02 eV at +4, 0.02 eV at +3, 0.02 eV at +2 and 0.02 eV at +1.", "At a charge of +4 the defect can capture an electron from the conduction-band bottom, which frees 1.61 eV. The atoms then move, by 1.6 amu^½ Å in mass-weighted distance, and give 0.46 eV to phonons, so the emission peaks at 1.15 eV. Of that relaxation, 0.13 eV is the correction for the cell's size, mostly for the ions' polarisation beyond it. The motion and its forces are only those within the cell. By the forces that set off that motion, the phonons' mean energy is 71 meV, and so the Huang–Rhys factor is 6.5. That makes the band 0.42 eV wide at half its height in the cold, and 0.45 eV at 300 K. The two states' parabolas cross 0.73 eV up, which is the classical barrier to capture without light. Any error in HSE06's gap passes into these energies. Stiff modes rule the phonons' mean energy, so the Huang–Rhys factor is a lower bound. This isn't the light of a transition within Ta's own d or f shells, which wasn't calculated. In our one test, HSE06 put the emission of C in GaN 0.6 eV too low.", "Where Ta has a partly filled d or f shell, its levels are less sure, since its starting structures and spins come from semilocal functionals, and a hybrid too can misplace such a shell. At a charge of +5 the correction for the cell's size is 2.4 eV. It takes the charge as a point, and hasn't been tested here at so high a charge, so what rests on that state is less sure than usual.", "The charge +2 is stable by only 0.05 eV, which is within this method's error, so it may not be stable at all. In such a compound of Ta, HSE06's gap may be too wide as well as too narrow, and the levels' depths err with it.", "The remaining notes are on the crystal's structure and ground state.", "Only estimates put some other structures of this formula higher, so one may still be lower. They rest partly on a stored DFT result in ABINIT's r²SCAN, shifted by a fit to the scale of our DFT code's r²SCAN, and partly on a structure that a learned potential relaxed, and DFT didn't."]}, "run_times": {"this_property": ["Our DFT code, r²SCAN single point (12 atoms, 80 k-points): 8 s on 4 vCPUs (AMD EPYC).", "Our DFT code, HSE06 single point with band energies (12 atoms, 80 k-points, bands at 5 k-points): 49 s on 16 vCPUs (AMD EPYC).", "Our DFT code, r²SCAN single point with band energies (12 atoms, 160 k-points, bands at 4 k-points): 14 s on 4 vCPUs (AMD EPYC).", "Our DFT code, r²SCAN DFPT Γ-point phonons, permittivity and Born charges with their ground state (12 atoms, 120 k-points, further k-points of its own for the field's response): 18 s on 16 vCPUs (AMD EPYC).", "pydefect, finite-size charge corrections, 38 runs: 2 to 4 s each on 4 vCPUs, summing to 99 s.", "Its runs, timed or not, include those on the perfect crystal, and the semilocal search for the defect's structures."]}}